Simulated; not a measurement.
{"formula": "Sr3(BO3)2", "space_group": "R-3c", "property": "refractive index and optical absorption", "method": {"name": "r²SCAN by independent particles, moved to HSE06's gap, without excitons, local fields, phonons or spin–orbit coupling", "program": "dft", "known_error": "In our tests on 54 crystals with direct gaps over 1.2 eV, it missed the refractive index measured below the gap by 3% on average, while Abbe numbers were about a quarter too high, and absorption near the edge was often only half the measured."}, "notes": ["The onsets share the error of HSE06's gap. In our tests on 19 crystals other than halides to which it gave over 6 eV, HSE06 missed the measured gap, mostly an edge of absorption, by 0.65 eV on average, and was usually too narrow.", "The remaining notes are on the crystal's structure and ground state.", "The gap in r²SCAN is typically 20 to 30% too narrow, by our tests."], "values": {"refractive_index_at_long_wavelengths": 1.69, "electronic_permittivity": 2.86, "refractive_index_at_589_nm": 1.71, "refractive_index_at_589_nm_by_polarisation": {"across c": 1.74, "along c": 1.65}, "birefringence_at_long_wavelengths": 0.084, "birefringence_at_589_nm": 0.088, "abbe_number": 64, "onset_of_direct_absorption_at_1_per_μm_eV": 6.98, "onset_above_band_gap_eV": 0.69, "onset_of_direct_absorption_at_10_per_μm_eV": 7.61, "direct_absorption_at_589_nm_per_μm": 0, "efficiency_of_an_ideal_solar_cell_0.5_μm_thick_by_direct_absorption_percent": 0.0}, "structure": {"cell": {"a": 9.055, "c": 12.534}, "sites": [["Sr", "18e", 0.3547, 0, 0.25], ["B", "12c", 0, 0, 0.1156], ["O", "36f", 0.01, 0.1581, 0.3857]], "relaxed_in": "r²SCAN", "starting_structure": "a measured one from the Crystallography Open Database"}, "ground_state": {"method": "r²SCAN", "program": "dft", "energy_above_hull_meV_per_atom": 0, "magnetic_order": "none"}, "notes_on_the_results": {"notes": ["Every transition is moved up by 1.11 eV, which makes the least direct gap 6.31 eV, as in HSE06. The band gap in HSE06 is 6.29 eV, and without phonons nothing is absorbed between the two.", "The transition across r²SCAN's least direct gap, at Γ, is forbidden or nearly so: its Kane energy 2|p|²/m is under 0.01 eV. The first transition at that point whose mean Kane energy is 1 eV or more lies 0.66 eV higher.", "Direct absorption that is under 1 per μm, but can still matter in a thick piece, begins at the least direct gap of 6.31 eV.", "Some polarisation reaches 1 per μm at 6.96 eV, and at 7.35 eV all of them do, a spread of 0.39 eV. By axis, it is first reached at 6.96 eV across c and 7.35 eV along c.", "Up to 13 eV, the mean ε₂, smoothed, has a peak of 5.4 at 9.9 eV."]}, "run_times": {"this_property": ["HSE06 single point with band energies (22 atoms, 3×3×3 k-mesh, bands at 1 k-point): 19 s on 16 vCPUs (AMD EPYC).", "r²SCAN single point with independent-particle optics, 2 runs (22 atoms, 54 k-points): 13 s (1 k-point for the optics, 71 empty bands) and 11 min (95 empty bands) on 4 vCPUs (AMD EPYC).", "Together these used 52 vCPU-minutes."]}}